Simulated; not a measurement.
{"formula": "MoSeS", "space_group": "P-6m2", "property": "lattice thermal conductivity", "of": {"temperature_K": 300}, "method": {"name": "the phonons' Boltzmann equation with three-phonon, four-phonon and isotope scattering, and wave-like tunnelling between branches, on forces from r²SCAN+rVV10", "program": "The DFT code, phono3py 4.13 and FourPhonon 1.3, with our own scripts for the force constants", "known_error": "In our test of r²SCAN+rVV10 near 300 K on 14 crystals of layers or chains, and none of molecules, it was typically a factor of 1.4 from the measured value, and mostly too high."}, "notes": ["Se and S are ordered here on sites with like surroundings, over which a real sample may mix them at random. The conductivity is the ordered model's. Scattering by disorder is left out, so the disordered alloy's may be several times lower, above all where it mixes unlike masses.", "The conductivity is a mean over directions, for the perfect lattice as it is at 0 K, whether or not that survives to this temperature.", "The force constants were fitted to the forces in 124 randomly displaced supercells, with Born charges found by perturbation theory with r²SCAN.", "Across weak bonds the value is the least sure: in three layered crystals, other random supercells moved it by 11 to 24%, and the ratio of the best direction to the worst by up to 37%.", "The strongest bonds set the cubic forces' share, which says little of a loosely held atom.", "The carriers' medians are weighted by the heat that each mode carries, and that of the free path needn't be the product of the other two. These medians follow whichever modes still carry the heat, so more scattering can raise them.", "The carriers' speed along a direction is only its part that way, and the figures that name no direction are of the mean.", "Branches are counted from the lowest at each wavevector.", "The phonons' mesh has 2,205 wavevectors, and a listed mode's share of the heat is that of all its equivalent wavevectors together. The modes nearest Γ also stand for the longer waves that the mesh misses, so their shares, and those of the lowest frequencies, depend on the mesh.", "The grains' walls are taken to scatter every phonon. The values by axis within one grain have the bulk crystal's tunnelling.", "An element's sites are numbered in the order in which the structure lists them.", "Wavevectors q are in the reciprocal axes of the conventional cell."], "caution": "The crystal's structure or ground state is in some doubt; see the notes after the results.", "values": {"conductivity_W_per_m_K": 47, "conductivity_by_axis_W_per_m_K": {"a": 70, "b": 70, "c": 1.6}, "isotopically_pure_conductivity_W_per_m_K": 54, "conductivity_in_100_nm_grains_W_per_m_K": 20, "conductivity_by_axis_within_one_100_nm_grain_W_per_m_K": {"a": 29, "b": 29, "c": 0.45}, "frequency_below_which_heat_is_carried_in_100_nm_grains_cm-1": {"50%": 108, "90%": 167}, "percent_of_heat_by_the_lowest_three_branches_in_100_nm_grains": 46, "lattice_thermal_diffusivity_mm2_per_s": 25, "isochoric_heat_capacity_MJ_per_m3_K": 1.89, "heat_carriers": {"median_free_path_nm": 150, "median_speed_km_per_s": 3.3, "median_lifetime_ps": 34, "percent_of_heat_capacity_that_carries_half_the_heat": 4.0}, "heat_carriers_along_the_best_direction": {"median_speed_km_per_s": 2.9, "median_lifetime_ps": 34, "percent_of_heat_capacity_that_carries_half_the_heat": 2.5}, "heat_carriers_along_the_worst_direction": {"median_speed_km_per_s": 1.5, "median_lifetime_ps": 96, "percent_of_heat_capacity_that_carries_half_the_heat": 0.06}, "frequency_below_which_heat_is_carried_cm-1": {"50%": 86, "90%": 150}, "percent_of_heat_by_frequency_cm-1": {"0 to 40": 18, "40 to 60": 13, "60 to 80": 14, "80 to 100": 16, "100 to 120": 13, "120 to 140": 12, "140 to 160": 8, "160 to 180": 4, "over 180": 4}, "percent_of_heat_by_branch": {"1": 14, "2": 14, "3": 21, "4": 17, "5": 14, "6": 17, "7 to 18": 3}, "modes_that_carry_the_most_heat": [{"branch": 3, "at": "q = (1/21, 0, 1/5)", "equivalent_wavevectors": 12, "frequency_cm-1": 34, "speed_km_per_s": 5.3, "lifetime_ps": 190, "percent_of_heat": 3.6}, {"branch": 3, "at": "q = (1/21, 0, 0)", "equivalent_wavevectors": 6, "frequency_cm-1": 33, "speed_km_per_s": 5.6, "lifetime_ps": 230, "percent_of_heat": 2.8}, {"branch": 4, "at": "q = (1/21, 0, 2/5)", "equivalent_wavevectors": 12, "frequency_cm-1": 35, "speed_km_per_s": 4.1, "lifetime_ps": 130, "percent_of_heat": 1.2}, {"branch": 6, "at": "q = (2/21, 1/21, 2/5)", "equivalent_wavevectors": 24, "frequency_cm-1": 96, "speed_km_per_s": 5.5, "lifetime_ps": 34, "percent_of_heat": 1.1}, {"branch": 6, "at": "q = (2/21, 1/21, 1/5)", "equivalent_wavevectors": 24, "frequency_cm-1": 96, "speed_km_per_s": 5.5, "lifetime_ps": 35, "percent_of_heat": 1.1}, {"branch": 2, "at": "q = (1/21, 0, 1/5)", "equivalent_wavevectors": 12, "frequency_cm-1": 22, "speed_km_per_s": 3.3, "lifetime_ps": 150, "percent_of_heat": 1.1}, {"branch": 2, "at": "q = (1/21, 0, 0)", "equivalent_wavevectors": 6, "frequency_cm-1": 21, "speed_km_per_s": 3.5, "lifetime_ps": 230, "percent_of_heat": 1.0}, {"branch": 5, "at": "q = (1/21, 1/21, 1/5)", "equivalent_wavevectors": 12, "frequency_cm-1": 56, "speed_km_per_s": 4.9, "lifetime_ps": 69, "percent_of_heat": 1.0}], "heat_capacity_weighted_anharmonic_linewidth_percent_of_frequency": 0.25, "cubic_forces_at_classical_thermal_displacements_percent_of_harmonic": 12, "four_phonon_percent_of_heat_carrying_phonons_scattering": 2, "tunnelling_percent_of_conductivity": 0}, "structure": {"cell": {"a": 3.237, "c": 12.766}, "sites": [["Mo", "1a", 0, 0, 0], ["Mo", "1d", "1/3", "2/3", 0.5], ["Se", "2g", 0, 0, 0.3683], ["S", "2h", "1/3", "2/3", 0.1204]], "relaxed_in": "r²SCAN+rVV10", "starting_structure": "a calculated one from the Alexandria database"}, "ground_state": {"method": "r²SCAN+rVV10", "program": "dft", "energy_above_hull_meV_per_atom": 13, "magnetic_order": "none"}, "notes_on_the_results": {"notes": ["The conductivity would be 3% higher without four-phonon scattering, and 17% lower in the relaxation-time approximation.", "Our own correction for the longest sound waves, which phono3py's mesh samples poorly, gives 4% of the conductivity.", "By the fitted force constants, the lowest optical mode at Γ is 28 cm⁻¹, moving the atoms mostly perpendicular to c, with 52% of its kinetic energy on Mo (37% on Mo1 and 15% on Mo2), 24% on S and 24% on Se; and the lowest mode of the waves that double the cell, at A, is 17 cm⁻¹, moving the atoms mostly perpendicular to c, with 62% of its kinetic energy on Se and 38% on Mo (38% on Mo2). Under 40 cm⁻¹ the fit can be off by tens of cm⁻¹, and can hide a weak instability.", "A separate calculation of its harmonic spectrum, by frozen waves, found no imaginary mode at its own wavevectors.", "The remaining notes are on the crystal's structure and ground state.", "At its size, the gap in r²SCAN+rVV10 is typically 20 to 40% too narrow, by our tests, and can be under half the real one."]}, "run_times": {"this_property": ["Drawing of randomly displaced supercells: 1 s on 4 vCPUs (AMD EPYC).", "r²SCAN+rVV10 single point, 94 runs: from 7 s (30 atoms, 12 k-points) to 19 s (30 atoms, 24 k-points) on 16 vCPUs (AMD EPYC), summing to 18 min.", "r²SCAN+rVV10 single point, 34 runs: from 12 s (18 atoms, 20 k-points) to 31 s (24 atoms, 15 k-points) on 4 vCPUs (AMD EPYC), summing to 10 min.", "r²SCAN DFPT permittivity and Born charges with their ground state (6 atoms, 300 k-points, further k-points of its own for the field's response): 13 s on 16 vCPUs (AMD EPYC).", "phono3py and FourPhonon, phonon Boltzmann transport with three-phonon scattering and randomly sampled four-phonon processes, after a fit of force constants to given forces (6 atoms, 2,205 three-phonon q-points): 4.4 min on 16 vCPUs (AMD EPYC).", "Together these used 6.7 vCPU-hours."]}}